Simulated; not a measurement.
{"subject": "A step of wet etching: the Si–H bond of Si(GeH₃)F₂–H, attacked in water by water, with 3 further water molecules", "context": "The cluster is a free molecule that stands for one site of SiGe, with no lattice to hold it. The etchant is met in rinses and every aqueous bath. Clusters and etchants are crossed systematically, so this needn't be a workable etch, and one step's rate isn't a film's etch rate.", "cluster_smiles": "F[Si:1](F)([GeH3])[H:2]", "etchant_smiles": "[OH2:3]", "numbered_atoms": "1 is the centre, 2 leaves it, and 3 or an atom like it attacks. Protons on N, O, S and halogens are free to move, so the names are of the starting forms.", "total_charge": 0, "method": {"search": "A learned potential (OrbMol-v2), with a correction for the solvent that we fitted to DFT, searched at random for the complexes, intermediates and saddles, with protons passing directly or by way of the other molecules. It kept only paths on which the named etchant breaks the named bond, though a water may bind the centre too, and which leave the cluster's other bonds whole. So an attack by another of the molecules, on another bond or on a capping group may be faster. Most of that search ran on a quicker network that we taught to copy the potential, which then refined the lowest. All structures are closed shells, so no path by way of radicals, or of the solid's own electrons and holes, was searched.", "structures_and_vibrations": "B3LYP-D4 in PySCF, in a C-PCM continuum of water with SMD's radii (but at least 2 Å for metals), then converged the lowest candidates, followed each saddle downhill to both its ends by relaxations in short steps, and gave the vibrations, by differences of its forces. Its basis is def2-SVP on H to F, and def2-TZVP on heavier atoms without the main groups' f functions, with diffuse functions on N, chalcogens and halogens. Every structure, vibration and energy here is from DFT or beyond. ", "energies": "Final energies are single points by PySCF, in the def2-TZVPD basis with density fitting, in SMD's continuum of water at 25 °C, with SMD18's radii for Br and I and at least 2 Å for each metal. Elements past Kr have def2's scalar-relativistic core potentials, and there is no other relativity, no spin–orbit coupling and no counterpoise correction. The second continuum is C-PCM, with 1.2 times the van der Waals radii (1.32 Å for H, and at least 2.4 Å for metals) and no surface tensions. The values in a vacuum are on the same structures. There most ions with two or more negative charges don't bind their last electrons, which only the basis holds in. CCSD(T) is a composite estimate of its basis limit in a vacuum, with ωB97M-V's solvation energy added: Hartree–Fock in quadruple zeta, MP2's correlation extrapolated from triple and quadruple zeta (both by PySCF), and Psi4's DLPNO-CCSD(T) less its local MP2 in triple zeta, with its normal cut-offs, but for a tight one on pairs and looser ones on triples. The bases are jun-cc-pV(n+d)Z for H, B to F and Al to Cl, cc-pwCVnZ for the d block, and aug-cc-pwCVnZ less its highest diffuse shell for the heavier p block, with core potentials from Cu on. The d block's outer cores and the heavier p block's d shells are correlated, and other cores are frozen. On 14 small reactions of ours, the local approximation was 0.014 eV (0.6% of their mean size) from canonical CCSD(T) on average, and at most 0.04 eV (3%), and bound every complex a little too weakly.", "charges_and_bond_orders": "Charges, Wiberg's bond orders (both in intrinsic atomic orbitals) and frontier levels are ωB97M-V's in SMD. Atoms are numbered by their lines in that point's own structure, and angles are in degrees.", "free_energies": "A free energy adds to each method's energy the zero-point and thermal terms of a rigid rotor and harmonic oscillator, with Grimme's free-rotor entropy for soft modes, at 1 mol/L. Each state is the lowest arrangement that was found for it, with no symmetry number or entropy of conformers, so values are for one bond. Changes of conformer and of hydrogen bonds, the moves of protons away from an intermediate's centre or within the reactants' and products' complexes, and a metal's uptake of water are all taken to be fast.", "barriers_and_rates": "The barrier is the largest rise in free energy along the path, from the separate reactants, their complex, or any intermediate that is reached before that rise's top. B3LYP-D4, with estimated thermal terms, judges which minima off the path are so reached. But where such a minimum seemed deep enough to raise the barrier, and its way in lay within about 30 kJ/mol of that top, ωB97M-V at 25 °C settles it for all methods. Every method's barrier is along the path that is lowest by ωB97M-V, which needn't be its own lowest. Rates are Eyring's, with no tunnelling or recrossing. The continuum is that of pure water at 25 °C at every temperature, which is a rough stand-in for a hot or concentrated bath, and its own entropy is counted in the energy. Bringing molecules together costs a gas's entropy here, so a barrier from the separate reactants probably grows too fast with temperature, by roughly 15 kJ/mol in 100 K, and these rates give no reliable activation energy."}, "known_errors": "These calculations missed their check against measurements, in every method. On 31 measured rates of molecules in water, ωB97M-V's barriers are 13 kJ/mol (17%) off on average, which is over a hundredfold in rate. It orders 49 of 53 clearly different pairs of molecules' rates rightly, but its differences are about as far off as the measured ones are large. Against 19 etch rates of Si, Ge and their compounds, each taken as one site's barrier, it's 27 kJ/mol (30%) off, and orders only 16 of 21 clear pairs rightly, so it doesn't predict selectivities. Its 22 activation energies are 30 kJ/mol (51%) too low on average. No molecule tested an oxidation, fluoride's attack on Si, or any bond of Si or Ge but Si–O, and nothing tested HfO₂, ZrO₂, a low-k film or any III–V compound but AlN. For Si–Si and Si–H bonds, ωB97M-V's barriers are 4 kJ/mol (5%) off on average against five etch rates of silicon, in baths with no oxidant. In our own tests, three new searches in place of the one, with an earlier and less thorough way of following them up, moved 102 barriers by 4 kJ/mol (6%) on average, 13 of them by over 10, and by at most 26. Converging and vibrating the structures again in a triple-zeta basis on every atom moved 21 smaller cases' barriers by 1.2 kJ/mol (1.4%) on average, and by at most 4. The forces leave out the grid's response. Adding it, on a finer grid, moved 34 structures' free energies by 0.3 kJ/mol on average (0.4% of a typical barrier), and by at most 3.", "separate_reactants": {"about": "The zero of every level is the cluster alone at 1 mol/L, and the etchant together with its waters at 13.8 mol/L, which is pure water's 55.3 shared among such clusters, each in the continuum.", "cluster": {"centre": "Si2", "centre's_charge": 1.38, "centre's_neighbours": [{"atoms": "Si2–H5", "group": "H, which leaves", "length_ang": 1.476, "bond_order": 0.88, "charge": -0.18}, {"atoms": "Si2–F1", "group": "F", "length_ang": 1.622, "bond_order": 0.63, "charge": -0.59, "hydrogen_bonds_accepted": 0, "angle_from_the_leaving_atom": 106}, {"atoms": "Si2–F3", "group": "F", "length_ang": 1.622, "bond_order": 0.63, "charge": -0.59, "hydrogen_bonds_accepted": 0, "angle_from_the_leaving_atom": 106}, {"atoms": "Si2–Ge4", "group": "GeH₃", "length_ang": 2.385, "bond_order": 0.95, "charge": 0.19, "angle_from_the_leaving_atom": 119}], "highest_filled_eV": -10.286, "lowest_empty_eV": 1.073}, "etchant_with_its_waters": {"molecules": "4 H₂O", "highest_filled_eV": -11.552}}, "mechanism": "associative: the centre takes a new group, and the bond breaks afterwards", "lowest_path_found": [{"point": "the reactants' complex", "molecules": "GeSiH₄F₂ + 4 H₂O", "free_energy_at_25_C_kJ_per_mol": {"ωB97M-V": 19.2, "PBE0-D3(BJ)": 21.7, "r²SCAN-D4": 18.8, "LC-ωPBE-D3(BJ)": 21.4, "CCSD(T)": 24.8, "ωB97M-V in C-PCM": 20.4}, "energy_without_thermal_terms_by_ωB97M-V_kJ_per_mol": -24.8, "centre": "Si2", "centre's_charge": 1.35, "centre's_neighbours": [{"atoms": "Si2–H5", "group": "H, which leaves", "length_ang": 1.471, "bond_order": 0.88, "charge": -0.18}, {"atoms": "Si2–F1", "group": "F", "length_ang": 1.642, "bond_order": 0.59, "charge": -0.61, "hydrogen_bonds_accepted": 0, "angle_from_the_leaving_atom": 103}, {"atoms": "Si2–F3", "group": "F", "length_ang": 1.625, "bond_order": 0.62, "charge": -0.59, "hydrogen_bonds_accepted": 0, "angle_from_the_leaving_atom": 110}, {"atoms": "Si2–Ge4", "group": "GeH₃", "length_ang": 2.383, "bond_order": 0.95, "charge": 0.19, "angle_from_the_leaving_atom": 123}]}, {"point": "saddle 1", "what": "Between the two ends of its descents, Si2–O9 forms, H13 moves from O9 to O6 and H19 moves from O6 to O7.", "unstable_mode_per_cm": "544i", "that_mode_mostly_changes": ["O6–H19", "O7–H19"], "free_energy_at_25_C_kJ_per_mol": {"ωB97M-V": 49.9, "PBE0-D3(BJ)": 43.7, "r²SCAN-D4": 35.7, "LC-ωPBE-D3(BJ)": 45.3, "CCSD(T)": 65.2, "ωB97M-V in C-PCM": 57.7}, "energy_without_thermal_terms_by_ωB97M-V_kJ_per_mol": 2.4, "centre": "Si2", "centre's_charge": 1.37, "centre's_neighbours": [{"atoms": "Si2–H5", "group": "H, which leaves", "length_ang": 1.486, "bond_order": 0.85, "charge": -0.23}, {"atoms": "Si2–F1", "group": "F", "length_ang": 1.663, "bond_order": 0.57, "charge": -0.61, "hydrogen_bonds_accepted": 0, "angle_from_the_leaving_atom": 114}, {"atoms": "Si2–F3", "group": "F", "length_ang": 1.746, "bond_order": 0.46, "charge": -0.67, "hydrogen_bonds_accepted": 0, "angle_from_the_leaving_atom": 90}, {"atoms": "Si2–Ge4", "group": "GeH₃", "length_ang": 2.404, "bond_order": 0.89, "charge": 0.11, "angle_from_the_leaving_atom": 127}, {"atoms": "Si2–O9", "group": "OH", "length_ang": 1.817, "bond_order": 0.5, "charge": -0.85, "hydrogen_bonds_accepted": 2, "angle_from_the_leaving_atom": 92}], "other_changing_bonds": [{"atoms": "O6–H13", "length_ang": 1.02, "bond_order": 0.67}, {"atoms": "O6–H19", "length_ang": 1.234, "bond_order": 0.4}, {"atoms": "O7–H19", "length_ang": 1.187, "bond_order": 0.44}, {"atoms": "O9–H13", "length_ang": 1.581, "bond_order": 0.17}]}, {"point": "intermediate 1", "what": "an adduct", "molecules": "GeSiH₅OF₂⁻ + H₃O⁺ + 2 H₂O", "free_energy_at_25_C_kJ_per_mol": {"ωB97M-V": 27.8, "PBE0-D3(BJ)": 24.6, "r²SCAN-D4": 20.0, "LC-ωPBE-D3(BJ)": 25.3, "CCSD(T)": 40.0, "ωB97M-V in C-PCM": 38.1}, "energy_without_thermal_terms_by_ωB97M-V_kJ_per_mol": -26.8, "centre": "Si2", "centre's_charge": 1.36, "centre's_neighbours": [{"atoms": "Si2–H5", "group": "H, which leaves", "length_ang": 1.483, "bond_order": 0.86, "charge": -0.22}, {"atoms": "Si2–F1", "group": "F", "length_ang": 1.745, "bond_order": 0.46, "charge": -0.67, "hydrogen_bonds_accepted": 0, "angle_from_the_leaving_atom": 91}, {"atoms": "Si2–F3", "group": "F", "length_ang": 1.77, "bond_order": 0.42, "charge": -0.64, "hydrogen_bonds_accepted": 1, "angle_from_the_leaving_atom": 89}, {"atoms": "Si2–Ge4", "group": "GeH₃", "length_ang": 2.401, "bond_order": 0.89, "charge": 0.12, "angle_from_the_leaving_atom": 125}, {"atoms": "Si2–O7", "group": "OH", "length_ang": 1.713, "bond_order": 0.65, "charge": -0.85, "hydrogen_bonds_accepted": 1, "angle_from_the_leaving_atom": 118}]}, {"point": "saddle 2", "what": "Between the two ends of its descents, Si2–H5 breaks and H19 moves from O9 to H5.", "unstable_mode_per_cm": "976i", "that_mode_mostly_changes": ["O9–H19", "H5–H19"], "free_energy_at_25_C_kJ_per_mol": {"ωB97M-V": 66.6, "PBE0-D3(BJ)": 56.5, "r²SCAN-D4": 41.2, "LC-ωPBE-D3(BJ)": 66.9, "CCSD(T)": 76.7, "ωB97M-V in C-PCM": 73.0}, "energy_without_thermal_terms_by_ωB97M-V_kJ_per_mol": 28.8, "centre": "Si2", "centre's_charge": 1.52, "centre's_neighbours": [{"atoms": "Si2–H5", "group": "H, which leaves", "length_ang": 1.724, "bond_order": 0.38, "charge": -0.29}, {"atoms": "Si2–F1", "group": "F", "length_ang": 1.682, "bond_order": 0.52, "charge": -0.64, "hydrogen_bonds_accepted": 0, "angle_from_the_leaving_atom": 175}, {"atoms": "Si2–F3", "group": "F", "length_ang": 1.659, "bond_order": 0.56, "charge": -0.59, "hydrogen_bonds_accepted": 1, "angle_from_the_leaving_atom": 85}, {"atoms": "Si2–Ge4", "group": "GeH₃", "length_ang": 2.389, "bond_order": 0.88, "charge": 0.15, "angle_from_the_leaving_atom": 82}, {"atoms": "Si2–O8", "group": "OH", "length_ang": 1.651, "bond_order": 0.76, "charge": -0.92, "hydrogen_bonds_accepted": 0, "angle_from_the_leaving_atom": 91}], "other_changing_bonds": [{"atoms": "H5–H19", "length_ang": 1.015, "bond_order": 0.37}, {"atoms": "O9–H19", "length_ang": 1.217, "bond_order": 0.43}]}, {"point": "the products' complex", "molecules": "GeSiH₄OF₂ + H₂ + 3 H₂O", "free_energy_at_25_C_kJ_per_mol": {"ωB97M-V": -83.1, "PBE0-D3(BJ)": -78.1, "r²SCAN-D4": -91.0, "LC-ωPBE-D3(BJ)": -80.6, "CCSD(T)": -81.1, "ωB97M-V in C-PCM": -85.6}, "energy_without_thermal_terms_by_ωB97M-V_kJ_per_mol": -98.5, "centre": "Si2", "centre's_charge": 1.66, "centre's_neighbours": [{"atoms": "Si2–H5", "group": "H₂, which leaves", "length_ang": 3.58, "bond_order": 0, "charge": 0.0}, {"atoms": "Si2–F1", "group": "F", "length_ang": 1.618, "bond_order": 0.62, "charge": -0.59, "hydrogen_bonds_accepted": 0}, {"atoms": "Si2–F3", "group": "F", "length_ang": 1.618, "bond_order": 0.62, "charge": -0.59, "hydrogen_bonds_accepted": 0}, {"atoms": "Si2–Ge4", "group": "GeH₃", "length_ang": 2.376, "bond_order": 0.92, "charge": 0.17}, {"atoms": "Si2–O8", "group": "OH", "length_ang": 1.615, "bond_order": 0.81, "charge": -0.92, "hydrogen_bonds_accepted": 1}]}], "barrier": {"at_25_C_kJ_per_mol": {"ωB97M-V": 66.6, "PBE0-D3(BJ)": 56.5, "r²SCAN-D4": 41.2, "LC-ωPBE-D3(BJ)": 66.9, "CCSD(T)": 76.7, "ωB97M-V in C-PCM": 73.0}, "range_over_the_methods_kJ_per_mol": 35.5, "that_range_as_percent_of_ωB97M-V's_barrier": 53, "by_ωB97M-V_it_runs": "from the separate reactants to saddle 2", "its_parts_by_ωB97M-V_kJ_per_mol": {"energy_in_a_vacuum": 76.8, "the_continuum": -48.0, "zero_point_energy": -5.4, "thermal_enthalpy": -0.5, "minus_T_times_entropy": 43.7}, "the_same_rise_by_the_structures'_B3LYP-D4_kJ_per_mol": 70.8}, "rates": [{"celsius": 25, "barrier_by_ωB97M-V_kJ_per_mol": 66.6, "log10_of_the_rate_per_second_in_pure_water": {"ωB97M-V": 1.1, "PBE0-D3(BJ)": 2.9, "r²SCAN-D4": 5.6, "LC-ωPBE-D3(BJ)": 1.1, "CCSD(T)": -0.6, "ωB97M-V in C-PCM": 0.0}}, {"celsius": 80, "barrier_by_ωB97M-V_kJ_per_mol": 75.2, "log10_of_the_rate_per_second_in_pure_water": {"ωB97M-V": 1.7, "PBE0-D3(BJ)": 3.2, "r²SCAN-D4": 5.5, "LC-ωPBE-D3(BJ)": 1.7, "CCSD(T)": 0.3, "ωB97M-V in C-PCM": 0.8}}, {"celsius": 160, "barrier_by_ωB97M-V_kJ_per_mol": 87.7, "log10_of_the_rate_per_second_in_pure_water": {"ωB97M-V": 2.4, "PBE0-D3(BJ)": 3.6, "r²SCAN-D4": 5.4, "LC-ωPBE-D3(BJ)": 2.3, "CCSD(T)": 1.2, "ωB97M-V in C-PCM": 1.6}}], "another_path": {"mechanism": "associative: the centre takes a new group, and the bond breaks afterwards", "points": ["the reactants' complex", {"point": "held point 1", "what": "No lower saddle was found for this part, in which Si2–O8 forms. In its place this is the structure relaxed with Si2–O8 held apart, from which DFT falls to the bonded side when it's let go.", "force_left_on_that_bond_eV_per_ang": 0.08, "free_energy_at_25_C_kJ_per_mol": {"ωB97M-V": 25.3, "PBE0-D3(BJ)": 27.8, "r²SCAN-D4": 26.3, "LC-ωPBE-D3(BJ)": 26.3, "CCSD(T)": 27.8, "ωB97M-V in C-PCM": 32.2}, "energy_without_thermal_terms_by_ωB97M-V_kJ_per_mol": -14.8, "centre": "Si2", "centre's_charge": 1.36, "centre's_neighbours": [{"atoms": "Si2–H5", "group": "H, which leaves", "length_ang": 1.474, "bond_order": 0.88, "charge": -0.18}, {"atoms": "Si2–F1", "group": "F", "length_ang": 1.625, "bond_order": 0.62, "charge": -0.59, "hydrogen_bonds_accepted": 0, "angle_from_the_leaving_atom": 106}, {"atoms": "Si2–F3", "group": "F", "length_ang": 1.621, "bond_order": 0.63, "charge": -0.59, "hydrogen_bonds_accepted": 0, "angle_from_the_leaving_atom": 107}, {"atoms": "Si2–Ge4", "group": "GeH₃", "length_ang": 2.388, "bond_order": 0.95, "charge": 0.19, "angle_from_the_leaving_atom": 120}, {"atoms": "Si2–O8", "group": "OH₂", "length_ang": 3.367, "bond_order": 0, "charge": -0.85, "hydrogen_bonds_accepted": 0, "angle_from_the_leaving_atom": 68}]}, {"point": "intermediate 2", "what": "an adduct", "molecules": "GeSiH₆OF₂ + 3 H₂O", "free_energy_at_25_C_kJ_per_mol": {"ωB97M-V": 17.3, "PBE0-D3(BJ)": 18.1, "r²SCAN-D4": 16.2, "LC-ωPBE-D3(BJ)": 16.9, "CCSD(T)": 24.4, "ωB97M-V in C-PCM": 20.8}, "energy_without_thermal_terms_by_ωB97M-V_kJ_per_mol": -31.3, "centre": "Si2", "centre's_charge": 1.35, "centre's_neighbours": [{"atoms": "Si2–H5", "group": "H, which leaves", "length_ang": 1.475, "bond_order": 0.87, "charge": -0.2}, {"atoms": "Si2–F1", "group": "F", "length_ang": 1.693, "bond_order": 0.51, "charge": -0.65, "hydrogen_bonds_accepted": 0, "angle_from_the_leaving_atom": 94}, {"atoms": "Si2–F3", "group": "F", "length_ang": 1.643, "bond_order": 0.59, "charge": -0.6, "hydrogen_bonds_accepted": 0, "angle_from_the_leaving_atom": 117}, {"atoms": "Si2–Ge4", "group": "GeH₃", "length_ang": 2.393, "bond_order": 0.92, "charge": 0.14, "angle_from_the_leaving_atom": 125}, {"atoms": "Si2–O6", "group": "OH₂", "length_ang": 2.027, "bond_order": 0.33, "charge": -0.73, "hydrogen_bonds_accepted": 0, "angle_from_the_leaving_atom": 83}], "imaginary_modes_counted_as_real_per_cm": ["12i"]}, {"point": "saddle 3", "what": "Between the two ends of its descents, Si2–H5 breaks, H13 moves from O6 to H5, H14 moves from O7 to O6 and H16 moves from O8 to O7.", "unstable_mode_per_cm": "930i", "that_mode_mostly_changes": ["O6–H13", "H5–H13"], "free_energy_at_25_C_kJ_per_mol": {"ωB97M-V": 72.2, "PBE0-D3(BJ)": 61.3, "r²SCAN-D4": 46.2, "LC-ωPBE-D3(BJ)": 70.4, "CCSD(T)": 83.5, "ωB97M-V in C-PCM": 76.3}, "energy_without_thermal_terms_by_ωB97M-V_kJ_per_mol": 36.5, "centre": "Si2", "centre's_charge": 1.52, "centre's_neighbours": [{"atoms": "Si2–H5", "group": "H, which leaves", "length_ang": 1.686, "bond_order": 0.4, "charge": -0.28}, {"atoms": "Si2–F1", "group": "F", "length_ang": 1.647, "bond_order": 0.58, "charge": -0.61, "hydrogen_bonds_accepted": 0, "angle_from_the_leaving_atom": 86}, {"atoms": "Si2–F3", "group": "F", "length_ang": 1.692, "bond_order": 0.51, "charge": -0.64, "hydrogen_bonds_accepted": 0, "angle_from_the_leaving_atom": 177}, {"atoms": "Si2–Ge4", "group": "GeH₃", "length_ang": 2.392, "bond_order": 0.88, "charge": 0.14, "angle_from_the_leaving_atom": 83}, {"atoms": "Si2–O8", "group": "OH", "length_ang": 1.663, "bond_order": 0.73, "charge": -0.9, "hydrogen_bonds_accepted": 1, "angle_from_the_leaving_atom": 88}], "other_changing_bonds": [{"atoms": "H5–H13", "length_ang": 1.019, "bond_order": 0.36}, {"atoms": "O6–H13", "length_ang": 1.208, "bond_order": 0.44}, {"atoms": "O6–H14", "length_ang": 1.022, "bond_order": 0.66}]}, "the products' complex"], "barrier_at_25_C_kJ_per_mol": {"ωB97M-V": 72.2, "PBE0-D3(BJ)": 61.3, "r²SCAN-D4": 46.2, "LC-ωPBE-D3(BJ)": 70.4, "CCSD(T)": 83.5, "ωB97M-V in C-PCM": 76.3}}, "net_reaction": {"about": "That bond's reaction with the neutral reagent, between separate molecules in the continuum with no explicit water, each at 1 mol/L but for water, which is pure. Against eight measured equilibria, ωB97M-V's net reactions are 28 kJ/mol (109%) too favourable for the four in which HF replaces a borate's OH, and 6 (47%) off on average for the rest.", "smiles": "F[SiH](F)[GeH3] + O >> O[Si](F)(F)[GeH3] + [H][H]", "free_energy_at_25_C_kJ_per_mol": {"ωB97M-V": -95.1, "PBE0-D3(BJ)": -87.2, "r²SCAN-D4": -100.0, "LC-ωPBE-D3(BJ)": -90.8, "CCSD(T)": -93.3, "ωB97M-V in C-PCM": -102.7}, "energy_without_thermal_terms_by_ωB97M-V_kJ_per_mol": -82.9}, "starts_in_the_search": 9267, "series": ["Si–H, with F or GeH₃ on the centre, in which what changes is the number of GeH₃ groups on the centre", "Si(GeH₃)–H, with H or F on the centre, in which what changes is the number of F groups on the centre", "Si(GeH₃)F₂–H with each etchant"], "structures_ang": {"the separate cluster": ["F -2.198 0.396 0.421", "Si -0.675 0.909 0.205", "F -0.264 1.556 1.635", "Ge 0.748 -0.937 -0.296", "H -0.744 2.029 -0.755", "H 2.191 -0.422 -0.421", "H 0.292 -1.558 -1.626", "H 0.650 -1.973 0.837"], "the reactants' complex": ["F -3.502 -1.051 0.199", "Si -2.064 -0.433 -0.297", "F -1.065 -1.130 0.778", "Ge -2.250 1.923 0.009", "H -1.893 -1.047 -1.623", "O 1.643 -2.049 -1.108", "O 1.660 1.225 1.018", "O 0.276 0.342 -1.125", "O 2.383 -1.385 1.466", "H -2.002 2.640 -1.330", "H -1.203 2.391 1.036", "H -3.657 2.289 0.521", "H 1.113 -1.226 -1.236", "H 0.999 -2.773 -1.152", "H 1.009 1.489 1.686", "H 0.306 0.953 -1.877", "H 2.170 -1.720 0.560", "H 0.786 0.779 -0.390", "H 3.334 -1.536 1.577", "H 1.956 0.319 1.286"], "saddle 1": ["F 0.763 2.732 -1.266", "Si -0.658 1.954 -0.890", "F -1.392 2.635 -2.319", "Ge -1.086 -0.216 -1.832", "H -1.573 2.754 -0.036", "O -0.884 -0.795 1.874", "O 0.977 -2.286 1.486", "O 2.267 -0.443 0.211", "O 0.129 1.204 0.566", "H -2.611 -0.476 -1.935", "H -0.557 -0.290 -3.287", "H -0.490 -1.431 -1.085", "H -0.556 0.042 1.390", "H -0.963 -0.566 2.815", "H 0.712 -3.015 0.901", "H 1.526 0.219 0.273", "H 2.380 -0.611 -0.737", "H 1.570 -1.662 0.935", "H 0.030 -1.609 1.715", "H 0.416 1.860 1.223"], "intermediate 1": ["F 3.051 -0.281 -0.415", "Si 1.807 -0.330 0.807", "F 0.556 -0.338 2.060", "Ge 0.686 -2.074 -0.403", "H 2.827 -0.552 1.861", "O -1.535 0.538 -2.332", "O 1.356 1.282 0.447", "O -1.114 1.750 -0.094", "O -2.040 0.234 1.741", "H -0.700 -2.480 0.155", "H 1.526 -3.374 -0.480", "H 0.453 -1.658 -1.882", "H -0.929 -0.222 -2.379", "H -1.324 1.079 -3.111", "H 1.916 1.683 -0.237", "H -1.287 1.294 -0.993", "H -1.136 -0.064 1.997", "H -1.599 1.199 0.627", "H -0.117 1.621 0.112", "H -2.396 0.693 2.518"], "saddle 2": ["F -2.392 1.649 -1.059", "Si -0.959 0.791 -0.854", "F -1.768 -0.651 -0.721", "Ge 0.002 1.391 -2.958", "H 0.470 -0.168 -0.756", "O 1.436 0.733 2.381", "O -1.223 -2.496 1.398", "O -0.606 1.519 0.585", "O 1.166 -1.479 0.910", "H 0.167 0.118 -3.820", "H 1.423 1.951 -2.716", "H -0.787 2.429 -3.790", "H 2.305 1.166 2.359", "H 0.322 -1.952 1.186", "H -1.651 -2.012 0.668", "H -1.343 -3.435 1.186", "H 1.144 0.792 3.305", "H 0.164 1.225 1.115", "H 0.789 -0.789 -0.019", "H 1.342 -0.782 1.600"], "the products' complex": ["F -1.457 0.227 -3.216", "Si -0.968 0.630 -1.727", "F -2.374 0.941 -0.987", "Ge 0.415 2.561 -1.784", "H -0.499 1.474 1.720", "O 1.919 -0.701 0.180", "O -1.493 -2.142 1.078", "O -0.344 -0.698 -1.053", "O 0.950 -2.018 2.347", "H -0.345 3.704 -2.475", "H 1.693 2.229 -2.569", "H 0.771 2.959 -0.344", "H -0.633 0.727 1.763", "H 2.598 -1.246 -0.248", "H -1.218 -1.629 0.287", "H -2.189 -1.609 1.490", "H 1.674 -1.185 1.014", "H 0.578 -0.692 -0.615", "H 0.024 -2.073 2.004", "H 0.897 -1.457 3.136"], "held point 1": ["F -3.564 -0.837 0.324", "Si -2.021 -0.692 -0.166", "F -1.290 0.007 1.101", "Ge -1.932 0.740 -2.075", "H -1.505 -2.070 -0.263", "O 1.853 0.231 2.365", "O 1.400 1.741 0.069", "O 1.163 -0.768 -1.258", "O 1.450 -2.208 1.149", "H -1.496 -0.077 -3.302", "H -0.933 1.878 -1.818", "H -3.333 1.331 -2.321", "H 1.660 0.839 1.616", "H 1.217 0.472 3.056", "H 2.080 2.392 -0.166", "H 1.255 -1.353 -0.474", "H 1.552 -1.377 1.674", "H 1.287 0.130 -0.889", "H 0.555 2.202 -0.056", "H 0.602 -2.582 1.434"], "intermediate 2": ["F -0.595 2.077 3.226", "Si -0.700 1.534 1.626", "F -2.295 1.161 1.763", "Ge 0.824 -0.296 1.863", "H -0.362 2.843 1.037", "O -0.979 1.023 -0.316", "O 0.985 -1.425 -2.288", "O 1.123 1.282 -1.917", "O -1.429 -1.592 -0.857", "H 1.945 -0.223 0.806", "H 1.486 -0.334 3.258", "H 0.093 -1.642 1.656", "H -0.184 1.202 -0.904", "H -1.235 0.081 -0.502", "H 0.152 -1.584 -1.791", "H 1.662 -1.924 -1.806", "H 1.200 0.308 -2.085", "H 1.919 1.516 -1.415", "H -2.237 -1.887 -1.307", "H -1.374 -2.121 -0.044"], "saddle 3": ["F -1.189 -0.595 -1.776", "Si 0.096 -0.744 -0.756", "F -0.293 -2.352 -0.398", "Ge 2.267 -1.227 -1.638", "H 0.490 0.832 -1.209", "O -0.698 2.707 -1.050", "O -1.538 2.121 1.312", "O -0.166 -0.163 0.780", "O -0.683 -1.845 2.846", "H 2.311 -0.841 -3.135", "H 3.311 -0.340 -0.922", "H 2.729 -2.698 -1.516", "H -0.074 1.679 -1.160", "H -1.107 2.615 -0.118", "H -1.115 2.628 2.023", "H -1.036 1.267 1.256", "H -1.433 2.665 -1.689", "H -0.352 -0.838 1.484", "H -1.512 -2.335 2.724", "H -0.008 -2.535 2.944"]}, "run_times": ["search by a learned potential (OrbMol-v2) plus a model of solvation, 2 runs (12 to 20 atoms): 287 to 939 s each on 16 vCPUs (AMD EPYC, Intel Xeon).", "convergence of saddles, with the descents to their ends, by B3LYP-D4 in C-PCM water, in PySCF, 5 runs (20 atoms): 331 to 593 s each on 8 vCPUs (AMD EPYC, Intel Xeon).", "relaxation of the lowest candidates by B3LYP-D4 in C-PCM water, in PySCF, 4 runs (20 atoms): 207 to 273 s each on 8 vCPUs (AMD EPYC, Intel Xeon).", "vibrations by B3LYP-D4 in C-PCM water, in PySCF, 9 runs (20 atoms): 345 to 563 s each on 16 vCPUs (AMD EPYC, Intel Xeon).", "search by a learned potential (OrbMol-v2) plus a model of solvation, 4 runs (2 to 9 atoms): 10 to 170 s each on 4 vCPUs (AMD EPYC).", "relaxation of the lowest candidates by B3LYP-D4 in C-PCM water, in PySCF, 5 runs (2 to 12 atoms): 12 to 133 s each on 4 vCPUs (AMD EPYC, Intel Xeon).", "vibrations by B3LYP-D4 in C-PCM water, in PySCF, 5 runs (2 to 12 atoms): 4 to 235 s each on 4 vCPUs (AMD EPYC, Intel Xeon).", "def2-TZVPD single points in PySCF, in four functionals in SMD water, and in ωB97M-V also in C-PCM and a vacuum, 13 runs (2 to 20 atoms): 5 to 446 s each on 4 vCPUs (AMD EPYC, Intel Xeon)."]}